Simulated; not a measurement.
{"formula": "LiMg4Os2H13", "space_group": "P6_3/mmc", "property": "point defect", "of": {"defect": "Dy on Li's site"}, "method": {"name": "r²SCAN supercell at one k-point, searched from several starting structures in PBEsol, corrected for its size, and set against HSE06's band edges, with the 4f electrons of Dy held in the core, as many as Dy³⁺ has", "program": "VASP 6.6.1, with our DFT code for the band edges and the permittivity, and pydefect 0.10.1 for the correction", "known_error": "This sort of defect wasn't checked systematically, but donors' levels deeper than 0.1 eV were 0.4 eV from measured ones on average, and anion vacancies' 0.6 eV; any level at which the 4f shell of Dy gains or loses an electron is missing, and so is any charge that needs one; formation energies were 0.5 eV off for Schottky and Frenkel pairs, nearly all in halides, and a like calculation of neutral oxygen vacancies was 0.8 eV off."}, "notes": ["Charges from +2 to −2 were calculated, in a supercell of 160 atoms whose images lie 9.4 Å apart. There, at one mean-value k-point, away from Γ, VASP relaxed 18 defect structures with PBEsol, and then, with r²SCAN, the best at each charge that the defect held. A relaxation stops, often at its first step in the second functional, once it is predicted to gain under 4 meV more in the first or 8 meV in the second, and that gain is counted. One that runs out of steps may have up to 50 meV left. The size correction (after Kumagai and Oba) uses a static permittivity of 8.5 to 18.9 by axis.", "Only the nearest neighbours are listed, so longer bonds may be left out. In such a compound of Os, HSE06's gap may be too wide as well as too narrow, and the levels' depths err with it. The edges' error also passes into the formation energies of charged states, and of those with a shallow or localised carrier.", "The remaining notes are on the crystal's structure and ground state.", "The gap in r²SCAN is typically 20 to 30% too narrow, by our tests.", "With spin–orbit coupling a gap in r²SCAN is usually too narrow, so it needn't be nearer the real one than the gap without."], "caution": "Some of these results are doubtful; see the notes after them.", "structure": {"cell": {"a": 4.696, "c": 18.359}, "sites": [["Li", "2c", "1/3", "2/3", 0.25], ["Mg", "4e", 0, 0, 0.1493], ["Mg", "4f", "1/3", "2/3", 0.5525], ["Os", "4f", "1/3", "2/3", 0.1046], ["H", "2b", 0, 0, 0.25], ["H", "12k", 0.1648, 0.3296, 0.0514], ["H", "12k", 0.4992, 0.9984, 0.1604]], "relaxed_in": "r²SCAN", "starting_structure": "a calculated one from the Materials Project"}, "values": {"host_band_gap_eV": 4.59, "stable_charges": [2, 1, -1], "further_charges_may_be_stable": true, "transition_levels": [{"charges": "+2/+1", "above_valence_band_eV": 3.67, "below_conduction_band_eV": 0.92}, {"charges": "+1/-1", "above_valence_band_eV": 3.87, "below_conduction_band_eV": 0.72}], "formation_energy_with_fermi_level_at_valence_band_top_eV": {"+2": -5.09, "+1": -1.43, "0": 2.47, "-1": 6.31}, "formation_energy_with_fermi_level_in_mid_gap_eV": -0.5, "growth_for_these_energies": {"chemical_potentials_from_elements_at_0_K_eV": {"Dy": -1.32, "Li": -0.4}, "in_equilibrium_with": ["elemental Mg", "solid DyH₂ from the Materials Project", "solid Li₄OsH₆ from the Materials Project", "solid Mg₂OsH₄ (structure by analogy)"]}, "unpaired_electrons_outside_4f_shells": {"+2": 0, "+1": 1, "-1": 1}, "capture_of_a_carrier": {"charge_before": 1, "captures": "hole", "zero_phonon_line_eV": 3.67, "relaxation_energy_eV": 0.55, "mean_phonon_energy_meV": 72, "huang_rhys_factor": 7.5, "classical_barrier_to_nonradiative_capture_eV": 4.47, "emission_peak_if_radiative_eV": 3.12, "emission_width_at_300_K_eV": 0.5}}, "ground_state": {"method": "r²SCAN", "program": "our DFT code", "energy_above_hull_meV_per_atom": 0, "magnetic_order": "none"}, "notes_on_the_results": {"notes": ["Aligned by the mean electrostatic potential, HSE06's valence-band top lies 0.60 eV below r²SCAN's, and its conduction-band bottom 0.28 eV above r²SCAN's, whose gap is 3.71 eV with the supercell's settings. These values leave out spin–orbit coupling, which narrows the ground state's gap by 0.13 eV. Unless it is said below, a deep level stays put while those edges move, so its depth changes by that edge's shift.", "The level (+1/−1) takes more than one electron at once, but there the charge 0 lies 0.03 eV higher, so near that a negative U isn't shown.", "At a charge of +2, it has 9 H at 2.20 to 2.34 Å, where Li had 6 H at 2.13 Å. At a charge of +1, with one unpaired electron and 51% of the atoms' spin on one Dy, it has 9 H at 2.21 to 2.34 Å, where Li had 6 H at 2.13 Å. At a charge of −1, with one unpaired electron and 42% of the atoms' spin on one Dy, it has 9 H at 2.15 to 2.41 Å, where Li had 6 H at 2.13 Å, and one H atom has moved 2.4 Å off its site.", "By these energies the crystal can't form from H₂ at 1000 K and 1 bar (−0.71 eV for H), so the growth that needs the least of that gas is taken, whether or not it is the best.", "At a charge of +1 the defect can capture a hole from the valence-band top, which frees 3.67 eV. The atoms then move, by 1.5 amu^½ Å in mass-weighted distance, and give 0.55 eV to phonons, so the emission peaks at 3.12 eV. Of that relaxation, 0.27 eV is the correction for the cell's size, mostly for the ions' polarisation beyond it. The motion and its forces are only those within the cell. By the forces that set off that motion, the phonons' mean energy is 72 meV, and so the Huang–Rhys factor is 7.5. That makes the band 0.47 eV wide at half its height in the cold, and 0.50 eV at 300 K. The two states' parabolas cross 4.5 eV up, which is the classical barrier to capture without light. Any error in HSE06's gap passes into these energies. Stiff modes rule the phonons' mean energy, so the Huang–Rhys factor is a lower bound. This isn't the light of a transition within Dy's own d or f shells, which wasn't calculated. The hole is taken from its band's edge, though by this method it first traps itself in this crystal, by 0.83 eV, which would lower the zero-phonon line by as much. In our tests in GaN, this method's emission peaks were 0.15 to 0.9 eV too low.", "The 4f electrons of Dy are held in the core, so any band edge, level or trapping that they would bring is left out. This method has missed carriers that trap themselves on low-spin Co in its oxides, so it may miss one on Os here, and a level near a band edge may in truth be deeper.", "These numbers aren't settled, and are only for information. With the Fermi level at the valence-band top, the formation energy came out at 12.04 eV at a charge of −2.", "With the Fermi level less than 2.55 eV above the valence-band top its energy is below zero, so it would form until it had pushed the Fermi level back."]}, "run_times": {"this_property": ["Our DFT code, HSE06 single point with band energies (40 atoms, 16 k-points, bands at 1 k-point): 35 s on 16 vCPUs (AMD EPYC).", "Our DFT code, r²SCAN single point with band energies (40 atoms, 72 k-points, bands at 4 k-points): 14 s on 4 vCPUs (AMD EPYC).", "Our DFT code, r²SCAN DFPT Γ-point phonons, permittivity and Born charges with their ground state (40 atoms, 50 k-points, further k-points of its own for the field's response): 68 s on 16 vCPUs (AMD EPYC).", "pydefect, finite-size charge corrections, 19 runs: 2 to 3 s each on 4 vCPUs (AMD EPYC), summing to 54 s.", "Its runs, timed or not, include those on the perfect crystal, and any on an element, but not those behind its hull of competing phases."]}}